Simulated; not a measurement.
{"formula": "Sc4Pd5Au", "space_group": "C2/m", "property": "orbital make-up of the electronic states", "method": {"name": "r²SCAN, with Löwdin's projections of the states", "program": "our DFT code", "known_error": "In our tests on 61 crystals, our DFT code and VASP agreed within 0.05 eV on a centre and 1 point on a share nine times in ten, but another choice of orbitals often changes a share by 10 to 60% of itself, and typically moves a centre by 0.1 eV, or by 0.3 for an early metal's d and 0.7 for a metal's p."}, "notes": ["Our DFT code projects the states on free atoms' orbitals, made orthogonal by Löwdin's method, and our own script averages over energy, so counts and shares are approximate.", "A shell's centre is the mean energy of the middle 80% of its filled states, over all its element's atoms, and its marks are the means around their 10% and 90% points. Its count includes its share of the bonds, so a formally empty shell has one too.", "Energies are from the Fermi level, and states are counted down to −12 eV, or −17 for Sc 3d. A shell may have gaps between its marks, so its centre is a mean and needn't be a level. Weight in a distant band can pull a mark far out, and the centre too.", "Densities of states are of both spins, and are converged to about 5%, except beside narrow peaks and in dips. Those at the Fermi level are averaged over about 0.1 eV, so beside a steep edge they take in its tail.", "The rest of the states lies in shells that aren't named, such as most elements' outer s, or in no orbital, as between the atoms. Most metals' empty p shells aren't projected on, so their neighbours' counts and shares take in part of that weight.", "The d shell of Sc is wide enough to take in part of the neighbours' states, so its weight in the filled states and at the Fermi level can be too high.", "These states are calculated without spin–orbit coupling, which would split Au 5d."], "values": {"filled_shells": {"Sc 3d": {"electrons_per_atom": 1.7, "centre_eV": -2.65, "lower_mark_eV": -5.1, "upper_mark_eV": -0.3}, "Pd 4d": {"electrons_per_atom": 9.3, "centre_eV": -3.49, "lower_mark_eV": -4.7, "upper_mark_eV": -2.2}, "Au 5d": {"electrons_per_atom": 9.6, "centre_eV": -5.39, "lower_mark_eV": -5.8, "upper_mark_eV": -3.3}}, "states_at_the_fermi_level_per_eV_per_atom": 0.61, "mean_states_per_eV_per_atom_in_ranges_from_the_fermi_level": {"−1.5 to 0 eV": 0.41, "−0.3 to 0 eV": 0.51, "0 to 0.3 eV": 0.68, "0 to 1.5 eV": 0.88}, "shares_at_the_fermi_level_percent": {"Sc 3d": 51, "Pd 4d": 15, "Au 5d": 2, "the rest": 32}, "states_at_the_fermi_level_per_eV_per_atom_of_its_element": {"Sc 3d": 0.77, "Pd 4d": 0.19, "Au 5d": 0.095}}, "structure": {"cell": {"a": 14.814, "b": 4.491, "c": 5.597, "beta": 111.17}, "sites": [["Sc", "4i", 0.1985, 0, 0.7875], ["Sc", "4i", 0.4104, 0, 0.6771], ["Pd", "2a", 0, 0, 0], ["Pd", "4i", 0.2105, 0, 0.3051], ["Pd", "4i", 0.389, 0, 0.1441], ["Au", "2c", 0, 0, 0.5]], "relaxed_in": "r²SCAN", "starting_structure": "a calculated one from the Alexandria database"}, "ground_state": {"method": "r²SCAN", "program": "our DFT code", "energy_above_hull_meV_per_atom": 46, "magnetic_order": "none"}, "notes_on_the_results": {"notes": ["Within 1.5 eV of the Fermi level the density of states, per eV and atom and averaged over about 0.1 eV, is highest (1.36) at +1.20 eV. Within 1.5 eV of the Fermi level it is lowest (0.30) at −1.35 eV."]}, "run_times": {"this_property": ["Our DFT code, r²SCAN single point with density of states (10 atoms, 448 k-points, 2,925-point k-mesh for the density of states): 56 s on 16 vCPUs (AMD EPYC)."]}}